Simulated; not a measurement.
{"material": "amorphous SiO₂/largely crystalline HfO₂ with an oxide layer of 75% Dy and 25% Cs", "family": "dipole layers between amorphous silica and largely crystalline hafnia", "design": {"dopant": "Dy", "codopant": "Cs", "share": 25}, "added_cations_1e14_per_cm2": {"Cs": 1.81, "Dy": 5.44}, "method": "Learned potentials made this structure. NEP89 quenched the two films, and PET-MAD relaxed them, and then, with every mass set to 25 u, melted the middle of the stack at 5000 K, held it at 3200 K for 4.5 ps, cooled it to 1400 K in 9 ps and then to 100 K, and relaxed it. r²SCAN in our DFT code at 500 eV (PAW, Γ point, dipole correction) then relaxed it for up to 12 steps, towards 0.12 eV/Å. Atoms tagged 0 stayed where the potentials put them, and those tagged 2 moved as one body. The undoped stacks' and crystalline oxides' values were calculated beforehand in our DFT code, with the same PAW files. A threshold shift is the vacuum step of a blank, which is the same stack with a layer of HfO₂, less this stack's. The learned potential is poor for open 4f shells, so it melted Y in place of Dy, and only the DFT relaxation tells the two apart. There Dy is trivalent, with its 4f electrons held in the core, so their levels are left out of the gap.", "check_against_measurements": "This method missed its check: for six elements, differences between mean shifts were 0.32 V off, where 0.25 was allowed and predicting no change gives 0.44. That supports a large change's direction, and not its size. The other quantities are unchecked. No measured shift was compared for Cs. Measured with Dy alone, in other stacks: about −0.25 V from a 1 nm cap, of which an unknown share reached the interface (Van Elshocht et al., Journal of Vacuum Science and Technology B 27, 209, 2009).", "limits": "There is no silicon channel, gate metal or fixed charge, and the layer was put at the interface by hand. The potentials have no explicit long-range electrostatics. PET-MAD's energies favour large dipoles more than r²SCAN's do, so it probably exaggerates differences between layers. The slab's free faces can set its gap. The melt's height is fixed by an assumed volume for each oxide, which the added thickness mostly repeats.", "note": "This is one small glass. Its step scatters from glass to glass by 0.6 to 1.2 V, depending on the layer, so only the mean of many is a prediction. A state's shares are as our DFT code divides it among the atoms, and another division would give other shares.", "caution": "Some of these results are doubtful; see the notes after them.", "zero_of_the_shifts": "The blank only adds HfO₂ to HfO₂, which should shift nothing, yet its vacuum step lies 0.26 ± 0.05 V from that of the stack with no layer, for an unknown cause. So the zero of these shifts is unsure by about that much, and those from the blank were mostly more negative than the measured ones.", "threshold_shift_of_all_cells_V": {"mean": -0.76, "standard_error": 0.079, "cells": 125, "mean_from_the_stack_with_no_layer": -0.489}, "r2SCAN": {"vacuum_step_hafnia_less_silica_eV": 0.658, "slab_gap_eV": 3.205, "highest_filled_state_shares": {"O": 0.95, "Si": 0.0, "Hf": 0.05, "Dy": 0.01, "Cs": 0.0}, "lowest_empty_state_shares": {"O": 0.62, "Si": 0.27, "Hf": 0.0, "Dy": 0.11, "Cs": 0.0}, "threshold_shift_V": -2.217, "largest_force_left_eV_per_angstrom": 0.075, "dopants": {"Cs": {"effective_coordination_number": 6.28, "oxygen_bond_angstrom": 3.098, "share_of_its_oxygens_on_Si": 0.85, "share_of_its_oxygens_on_Hf": 0.31}, "Dy": {"effective_coordination_number": 4.92, "oxygen_bond_angstrom": 2.236, "share_of_its_oxygens_on_Si": 0.11, "share_of_its_oxygens_on_Hf": 0.89}}, "Si_O_Si_bridges": 44, "oxygens_on_one_Si": 8, "O_O_bonds": 0}, "structure_from_the_learned_potentials": {"cell_angstrom": [10.5, 10.5, 30.0], "elements": "O O Si O O O O Si Si O O Si O O O Si O O Si Si Si O O Si O O O Si O O Si Si O O O O O Si Si O O O Si Si O O Si O O Si O O O O O O O O O Si O Si Si O O O O Si Si O O Si O Hf O Hf O Hf Hf O O Hf Hf O O O O Hf O O O O O O O Hf O Hf O Hf O Hf O O Hf O O Hf O O O Hf O Hf O O O O O Hf O O O Hf O O O O Hf Hf O Hf Hf Hf O O O Hf O O O O O Hf O O O O Dy O Dy Dy Dy O Cs O O O O Dy Cs Dy", "tags": "011101000101001110010010000011001100010010101110111010100001101011110111112211121121222211222112111112122111222222221111121112121221121222211222111111111111111111", "positions_angstrom": [[2.293, 9.936, 7.406], [7.766, 0.526, 10.211], [6.188, 6.156, 12.583], [2.062, 5.606, 16.394], [10.026, 10.475, 7.612], [10.035, 8.377, 11.644], [7.614, 9.796, 6.303], [3.198, 8.731, 6.812], [0.568, 2.601, 8.879], [5.0, 0.5, 10.583], [9.346, 1.275, 5.515], [6.4, 9.09, 12.912], [1.461, 1.271, 8.887], [9.196, 4.045, 5.646], [5.81, 2.923, 11.452], [7.071, 6.022, 9.827], [6.802, 7.521, 13.223], [6.15, 9.936, 8.458], [1.002, 10.329, 8.306], [7.235, 3.722, 11.575], [3.392, 6.002, 7.688], [3.493, 7.612, 7.965], [7.099, 4.808, 12.772], [0.441, 7.893, 6.012], [5.853, 1.203, 6.497], [0.282, 7.858, 7.653], [1.754, 5.787, 7.755], [6.083, 5.442, 6.954], [8.372, 6.952, 10.093], [6.316, 9.074, 11.2], [0.398, 6.431, 8.464], [9.341, 2.633, 6.435], [7.472, 4.459, 10.141], [3.611, 2.625, 10.071], [2.081, 8.043, 5.74], [0.166, 2.857, 7.337], [4.703, 9.292, 6.33], [2.975, 4.101, 9.893], [6.062, 10.117, 6.842], [10.09, 9.16, 5.43], [2.009, 3.105, 15.472], [6.029, 2.026, 8.957], [2.788, 4.543, 15.416], [9.2, 10.286, 6.206], [0.903, 9.473, 9.698], [1.416, 3.803, 9.546], [0.433, 9.667, 11.271], [9.614, 5.577, 7.868], [10.006, 0.498, 11.515], [5.096, 2.11, 10.269], [9.717, 2.368, 9.736], [6.267, 6.156, 8.397], [2.457, 5.09, 13.867], [4.55, 5.86, 6.487], [1.776, 9.962, 12.106], [10.116, 6.56, 5.5], [7.469, 5.895, 6.18], [5.995, 3.833, 6.958], [8.076, 2.392, 7.415], [6.39, 10.224, 10.042], [4.833, 9.391, 13.342], [9.087, 5.544, 6.291], [8.935, 1.458, 10.808], [3.85, 4.76, 8.658], [6.803, 6.308, 16.596], [2.829, 7.273, 12.201], [5.956, 6.38, 10.973], [3.234, 5.801, 12.639], [6.465, 2.39, 7.44], [8.333, 2.555, 11.864], [0.459, 6.558, 10.027], [9.725, 6.841, 11.113], [6.25, 4.406, 20.875], [8.243, 10.37, 20.25], [4.609, 0.51, 22.56], [8.101, 1.772, 24.139], [9.546, 1.467, 20.13], [1.081, 4.075, 19.63], [5.75, 4.757, 17.141], [6.347, 2.923, 24.568], [1.033, 0.476, 18.469], [5.633, 0.999, 17.72], [9.848, 4.358, 23.036], [6.973, 6.833, 19.646], [4.609, 5.76, 22.554], [9.854, 0.481, 24.513], [1.098, 0.515, 22.555], [4.603, 7.019, 24.136], [7.219, 1.049, 19.028], [4.448, 5.695, 18.293], [9.857, 8.173, 24.566], [8.105, 8.488, 22.753], [4.606, 8.487, 22.747], [6.398, 9.592, 20.957], [6.164, 9.953, 16.192], [4.602, 1.772, 24.139], [4.384, 1.049, 19.612], [3.996, 2.998, 19.747], [7.416, 10.162, 13.534], [7.867, 0.178, 15.473], [3.504, 7.795, 19.771], [1.099, 1.773, 24.138], [2.75, 3.254, 18.277], [1.098, 3.239, 22.746], [1.101, 7.023, 24.133], [2.511, 9.782, 20.905], [4.379, 4.426, 15.728], [1.849, 1.844, 17.031], [6.358, 0.482, 24.51], [4.601, 3.234, 22.744], [2.851, 5.73, 24.498], [9.854, 9.61, 23.039], [8.097, 5.765, 22.556], [2.85, 4.353, 23.034], [8.099, 3.238, 22.748], [1.093, 5.763, 22.553], [7.062, 1.853, 16.42], [3.176, 4.559, 20.796], [9.543, 0.96, 16.486], [10.484, 9.686, 17.175], [0.276, 3.184, 18.041], [2.852, 8.17, 24.564], [2.0, 2.354, 20.477], [4.515, 9.675, 20.203], [1.12, 8.227, 18.074], [6.352, 5.73, 24.512], [10.106, 9.502, 20.937], [6.352, 8.172, 24.569], [2.731, 6.893, 17.739], [6.357, 9.605, 23.042], [8.109, 0.515, 22.557], [0.902, 0.746, 20.449], [7.926, 5.182, 20.157], [6.35, 4.357, 23.038], [5.41, 3.033, 18.285], [9.849, 2.924, 24.566], [2.852, 0.481, 24.506], [8.103, 7.02, 24.14], [2.85, 2.922, 24.564], [8.818, 8.982, 16.075], [1.432, 5.976, 19.259], [1.104, 8.49, 22.742], [9.848, 5.731, 24.508], [2.855, 9.606, 23.039], [3.056, 4.849, 11.304], [9.659, 5.747, 12.212], [9.843, 4.511, 20.718], [7.788, 4.366, 18.383], [4.85, 6.201, 20.394], [3.771, 1.073, 16.812], [1.241, 7.876, 20.346], [3.582, 9.088, 11.568], [8.718, 2.371, 18.045], [3.649, 8.032, 16.481], [9.455, 6.067, 15.049], [8.805, 9.309, 18.644], [4.758, 5.82, 13.186], [1.532, 10.421, 15.968], [5.371, 9.468, 18.461], [7.048, 8.174, 17.626], [0.745, 3.0, 12.827], [3.685, 9.807, 15.516]]}, "structure_after_r2SCAN": {"cell_angstrom": [10.5, 10.5, 30.0], "elements": "O O Si O O O O Si Si O O Si O O O Si O O Si Si Si O O Si O O O Si O O Si Si O O O O O Si Si O O O Si Si O O Si O O Si O O O O O O O O O Si O Si Si O O O O Si Si O O Si O Hf O Hf O Hf Hf O O Hf Hf O O O O Hf O O O O O O O Hf O Hf O Hf O Hf O O Hf O O Hf O O O Hf O Hf O O O O O Hf O O O Hf O O O O Hf Hf O Hf Hf Hf O O O Hf O O O O O Hf O O O O Dy O Dy Dy Dy O Cs O O O O Dy Cs Dy", "tags": "011101000101001110010010000011001100010010101110111010100001101011110111112211121121222211222112111112122111222222221111121112121221121222211222111111111111111111", "positions_angstrom": [[2.293, 9.936, 7.406], [7.779, 0.491, 10.176], [6.164, 6.116, 12.581], [1.944, 5.347, 16.233], [10.026, 10.475, 7.612], [10.015, 8.353, 11.617], [7.614, 9.796, 6.303], [3.198, 8.731, 6.812], [0.568, 2.601, 8.879], [5.028, 0.473, 10.585], [9.346, 1.275, 5.515], [6.347, 9.012, 12.77], [1.461, 1.271, 8.887], [9.196, 4.045, 5.646], [5.768, 2.911, 11.436], [7.059, 5.994, 9.834], [6.814, 7.487, 13.148], [6.15, 9.936, 8.458], [1.002, 10.329, 8.306], [7.203, 3.69, 11.555], [3.392, 6.002, 7.688], [3.493, 7.612, 7.965], [7.065, 4.762, 12.76], [0.441, 7.893, 6.012], [5.853, 1.203, 6.497], [0.282, 7.858, 7.653], [1.754, 5.787, 7.755], [6.083, 5.442, 6.954], [8.357, 6.926, 10.08], [6.298, 8.958, 11.065], [0.398, 6.431, 8.464], [9.341, 2.633, 6.435], [7.46, 4.423, 10.116], [3.602, 2.56, 9.987], [2.081, 8.043, 5.74], [0.166, 2.857, 7.337], [4.703, 9.292, 6.33], [2.992, 4.051, 9.87], [6.062, 10.117, 6.842], [10.09, 9.16, 5.43], [1.912, 2.906, 15.209], [6.029, 2.026, 8.957], [2.707, 4.332, 15.247], [9.2, 10.286, 6.206], [0.917, 9.464, 9.688], [1.423, 3.801, 9.527], [0.426, 9.635, 11.272], [9.614, 5.577, 7.868], [10.004, 0.469, 11.496], [5.085, 2.073, 10.259], [9.717, 2.346, 9.727], [6.267, 6.156, 8.397], [2.396, 5.015, 13.741], [4.55, 5.86, 6.487], [1.782, 9.899, 12.086], [10.116, 6.56, 5.5], [7.469, 5.895, 6.18], [5.995, 3.833, 6.958], [8.076, 2.392, 7.415], [6.403, 10.19, 10.031], [4.767, 9.258, 13.151], [9.087, 5.544, 6.291], [8.929, 1.426, 10.796], [3.85, 4.76, 8.658], [6.673, 6.113, 16.299], [2.786, 7.19, 12.043], [5.925, 6.303, 10.961], [3.223, 5.757, 12.584], [6.465, 2.39, 7.44], [8.291, 2.514, 11.832], [0.449, 6.545, 10.022], [9.702, 6.818, 11.106], [6.019, 4.138, 20.537], [8.06, 10.127, 19.958], [4.406, 0.231, 22.238], [7.898, 1.493, 23.817], [9.385, 1.213, 19.842], [0.964, 3.868, 19.36], [5.653, 4.56, 16.914], [6.144, 2.644, 24.246], [0.891, 0.265, 18.173], [5.488, 0.811, 17.443], [9.644, 4.078, 22.714], [6.803, 6.572, 19.348], [4.405, 5.48, 22.232], [9.65, 0.202, 24.191], [0.894, 0.236, 22.233], [4.4, 6.74, 23.814], [7.043, 0.84, 18.779], [4.316, 5.496, 18.023], [9.653, 7.893, 24.244], [7.901, 8.209, 22.431], [4.402, 8.207, 22.425], [6.207, 9.314, 20.635], [6.061, 9.768, 15.914], [4.398, 1.493, 23.817], [4.238, 0.839, 19.333], [3.885, 2.788, 19.5], [7.334, 10.158, 13.271], [7.771, 0.031, 15.244], [3.311, 7.566, 19.45], [0.895, 1.493, 23.816], [2.623, 3.037, 18.024], [0.894, 2.96, 22.424], [0.897, 6.744, 23.811], [2.318, 9.536, 20.578], [4.295, 4.182, 15.488], [1.709, 1.658, 16.796], [6.154, 0.202, 24.188], [4.397, 2.954, 22.422], [2.647, 5.451, 24.176], [9.65, 9.33, 22.717], [7.893, 5.486, 22.234], [2.646, 4.074, 22.712], [7.895, 2.959, 22.426], [0.889, 5.484, 22.231], [6.955, 1.678, 16.188], [2.967, 4.348, 20.483], [9.436, 0.786, 16.234], [10.361, 9.482, 16.874], [0.156, 2.965, 17.761], [2.648, 7.891, 24.242], [1.858, 2.105, 20.195], [4.333, 9.468, 19.889], [0.957, 8.024, 17.788], [6.148, 5.451, 24.19], [9.915, 9.238, 20.612], [6.148, 7.892, 24.247], [2.605, 6.71, 17.507], [6.153, 9.326, 22.72], [7.906, 0.235, 22.235], [0.747, 0.513, 20.157], [7.727, 4.916, 19.87], [6.146, 4.077, 22.716], [5.253, 2.822, 18.012], [9.645, 2.644, 24.244], [2.648, 0.201, 24.184], [7.899, 6.74, 23.818], [2.646, 2.642, 24.242], [8.706, 8.802, 15.754], [1.245, 5.765, 18.958], [0.9, 8.21, 22.42], [9.644, 5.452, 24.186], [2.651, 9.326, 22.717], [3.141, 4.766, 11.272], [9.631, 5.697, 12.173], [9.65, 4.248, 20.386], [7.609, 4.127, 18.077], [4.69, 6.016, 20.121], [3.626, 0.862, 16.552], [1.045, 7.647, 20.055], [3.528, 9.004, 11.41], [8.598, 2.146, 17.826], [3.474, 7.805, 16.172], [9.495, 5.874, 15.093], [8.605, 9.108, 18.32], [4.722, 5.857, 13.184], [1.394, 10.204, 15.678], [5.173, 9.25, 18.147], [6.872, 8.0, 17.311], [0.654, 3.053, 12.692], [3.515, 9.617, 15.258]]}, "notes_on_the_results": {"known_limit": "Where our DFT code holds a lanthanide's 4f shell in the core, it uses pslibrary's PAW files with an added f projector. That projector was set by agreement with VASP, so a repeat in VASP isn't wholly independent. "}, "run_times": ["melt and quench of 2 cells with the learned potential PET-MAD, 64 runs (162 atoms): 1,912 to 5,877 s each on 4 vCPUs (AMD EPYC, Intel Xeon).", "r²SCAN relaxation in our DFT code, 126 runs (162 atoms): 134 to 1,678 s each on 16 vCPUs (AMD EPYC, Intel Xeon).", "HSE06 single point in our DFT code, 4 runs (162 atoms): 499 to 772 s each on 16 vCPUs (AMD EPYC)."]}